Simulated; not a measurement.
{"material": "amorphous Si₀.₇Nb₀.₃O₂.₁₅ on monolayer MoS₂", "family": "amorphous insulators on monolayer channels", "design": {"channel": "MoS2", "host": "Si", "guest": "Nb", "share": 0.3, "nitrogen": 0}, "what": "one periodic stack of amorphous Si₀.₇Nb₀.₃O₂.₁₅ and monolayer MoS₂, with two interfaces", "formula": "Mo12Nb12H8O90S24Si28", "method": "A stack is periodic, with one perfect trigonal prismatic sheet of 12 formula units between the two faces of a film of the insulator. The film was melted and quenched alone by the learned potential PET-MAD, with every mass set to 25 u, and four hydrogens on each face, which extra anions balance (two H₂O in an oxide). Restraints kept it within 21 Å, the anions apart, and each hydrogen on an anion near its face. That potential, with D3's dispersion, laid the sheet on the film and set the stack's height. Then r²SCAN+rVV10 relaxed its atoms for up to about eight steps at Γ, and r²SCAN at one other k-point lined up the sheet and the film's middle by the potentials at their atoms. The insulator's edges are medians over 6 cells of the glass alone, which PET-MAD quenched and r²SCAN relaxed. They are from PBE0 with 1/ε∞ of exact exchange, in one snapshot of PET-MAD's zero-point and 300 K vibrations. The sheet is cut from the 2H crystal, as r²SCAN+rVV10 relaxes that. Its edges are the free sheet's in HSE06, each moved as spin–orbit coupling moves r²SCAN's. The code is our DFT code, but for the crystal, the spin–orbit shifts and the glass's ε∞, which are VASP's.", "check_against_measurements": {"summary": "This method failed its check, against 20 barriers for holes by photoemission on MoS₂ and WS₂ of one or more layers. A change of insulator was 1.31 eV off (root mean square), where 0.5 was allowed and predicting no change gives 1.28. The values were 1.0 eV off, and the worst, one each of TiO₂ and ZnO, 2.5 eV. Three changes of channel on silica were 0.95 eV off, against 0.57. Six conduction edges by internal photoemission were from 0.4 eV too low to 1.4 eV too high. These figures are from before hydrogen was tethered to the anions in the melt. The channel's gap, which the barrier for electrons subtracts, is unchecked, as are the density, the permittivity and the bonds.", "properties": {}}, "caveats": ["The barriers rest on the dipoles of the film's faces, which the potential and the assumed amount of hydrogen set, and the standard errors leave that out. The potential feels no long-range field, and nothing keeps a film unpolarised. So a stack's barriers are for the film's middle, between faces whose own can differ by 2 eV. An insulator that is grown on a sheet may meet it quite differently, and its screening of the sheet's gap isn't included.", "A stack has a gap if r²SCAN gives it over 0.3 eV at its one k-point. The others are averaged in, and the mean is unsound if they are the majority.", "By our own rule, a cell is partly crystallised if its cations' strongest Bragg peak is over half a perfect crystal's. Glassy ones have 0.15 to 0.4 of it, and some lie between.", "The hybrid's gaps of these glasses can miss those of real films by about 2 eV either way. Silica's is 9.9 eV against a measured 8.9 (Afanas'ev and Stesmans, 2000).", "The quick quench leaves defects in some films, such as molecules of water, or silicon with under four anions."], "against_photoemission": "This very pair wasn't compared. In the check's SiO₂ on monolayer MoS₂, the insulator's conduction edge over the channel's valence edge is 1.41 eV above one group's measured value. In the check's SiO₂ on multilayer MoS₂, the insulator's conduction edge over the channel's valence edge is 0.97 eV above one group's measured value. This design may miss by another amount.", "this_stack": {"electron_barrier_ev": 0.131, "hole_barrier_ev": 5.341, "r2scan_gap_at_one_k_point_ev": 0.109}, "mean_of_all_stacks": {"electron_barrier_ev": 1.332, "hole_barrier_ev": 4.138, "percent_with_a_gap": 87.5}, "partly_crystallised": false, "strongest_bragg_peak_of_the_cations": 0.19, "closest_pair_across_without_hydrogen": {"atoms": "S–O", "angstrom": 2.9}, "hydrogens_on_no_anion": 0, "oxygens_with_two_or_more_hydrogens": 2, "silicons_with_under_four_anions": 0, "quench_ps": 13.8, "structure_from_learned_potential": {"lattice_angstrom": [[11.0, 0.0, 0.0], [-5.5, 9.526, 0.0], [0.0, 0.0, 26.961]], "sites_fractional": [["Mo", 0.1732, 0.6593, 0.0528], ["S", 0.8413, 0.3264, 0.9941], ["S", 0.8389, 0.3271, 0.1094], ["Mo", 0.3401, 0.9926, 0.0522], ["S", 0.0083, 0.6611, 0.9945], ["S", 0.0045, 0.6596, 0.1096], ["Mo", 0.1725, 0.1608, 0.0524], ["S", 0.8406, 0.829, 0.994], ["S", 0.8398, 0.8284, 0.1089], ["Mo", 0.3397, 0.494, 0.0521], ["S", 0.0074, 0.1621, 0.9942], ["S", 0.006, 0.1606, 0.1099], ["Mo", 0.5079, 0.8267, 0.0526], ["S", 0.1729, 0.4939, 0.9949], ["S", 0.1734, 0.4935, 0.1104], ["Mo", 0.5054, 0.3255, 0.0512], ["S", 0.1725, 0.9945, 0.9951], ["S", 0.1729, 0.9934, 0.1096], ["Mo", 0.6732, 0.6607, 0.0513], ["S", 0.3381, 0.3266, 0.9944], ["S", 0.3407, 0.3274, 0.1096], ["Mo", 0.8405, 0.9946, 0.0518], ["S", 0.5054, 0.6602, 0.9941], ["S", 0.5078, 0.6604, 0.1098], ["Mo", 0.6733, 0.1598, 0.0517], ["S", 0.3412, 0.8243, 0.9959], ["S", 0.3409, 0.8271, 0.1103], ["Mo", 0.8396, 0.4926, 0.0512], ["S", 0.5058, 0.1584, 0.9938], ["S", 0.5066, 0.1604, 0.1092], ["Mo", 0.0056, 0.827, 0.0519], ["S", 0.6725, 0.4927, 0.9935], ["S", 0.6723, 0.4919, 0.1081], ["Mo", 0.0069, 0.3274, 0.0522], ["S", 0.6734, 0.993, 0.9942], ["S", 0.6743, 0.9945, 0.1097], ["O", 0.804, 0.3379, 0.5329], ["Nb", 0.2728, 0.7002, 0.7116], ["Si", 0.974, 0.7885, 0.4186], ["O", 0.1593, 0.7763, 0.6997], ["Si", 0.4577, 0.7786, 0.4087], ["Si", 0.7309, 0.7472, 0.5999], ["Si", 0.7214, 0.0201, 0.4421], ["Si", 0.0448, 0.1095, 0.7536], ["Nb", 0.6638, 0.7032, 0.478], ["Si", 0.5032, 0.4344, 0.7169], ["O", 0.0869, 0.95, 0.6358], ["O", 0.3554, 0.8706, 0.5596], ["O", 0.9798, 0.9261, 0.394], ["O", 0.4617, 0.7499, 0.3495], ["O", 0.6287, 0.865, 0.8079], ["O", 0.7177, 0.6552, 0.1972], ["O", 0.6459, 0.5562, 0.7405], ["O", 0.7554, 0.4101, 0.4359], ["Si", 0.4325, 0.5935, 0.6418], ["O", 0.0574, 0.1626, 0.6014], ["O", 0.8228, 0.6906, 0.6257], ["O", 0.5544, 0.0289, 0.8652], ["O", 0.2743, 0.1021, 0.8465], ["O", 0.6103, 0.0802, 0.5611], ["Nb", 0.3581, 0.1436, 0.7807], ["O", 0.3321, 0.774, 0.4418], ["O", 0.9822, 0.4111, 0.8106], ["O", 0.0947, 0.8167, 0.4575], ["O", 0.5924, 0.7141, 0.631], ["O", 0.4931, 0.6626, 0.435], ["O", 0.2816, 0.2858, 0.305], ["O", 0.8682, 0.1366, 0.5398], ["O", 0.8511, 0.6064, 0.8028], ["O", 0.2727, 0.9078, 0.9069], ["Nb", 0.6307, 0.1818, 0.2914], ["Nb", 0.6825, 0.6468, 0.2587], ["Si", 0.9904, 0.6951, 0.3166], ["O", 0.667, 0.677, 0.5455], ["O", 0.759, 0.3067, 0.8671], ["O", 0.8325, 0.9115, 0.588], ["O", 0.3122, 0.0215, 0.4969], ["O", 0.1595, 0.0634, 0.7603], ["O", 0.7075, 0.1385, 0.4707], ["O", 0.8952, 0.0086, 0.7796], ["Si", 0.4107, 0.1825, 0.664], ["O", 0.5819, 0.9414, 0.409], ["O", 0.2141, 0.3587, 0.3881], ["O", 0.9669, 0.3794, 0.2262], ["O", 0.857, 0.5733, 0.5335], ["O", 0.0809, 0.4111, 0.5625], ["O", 0.5328, 0.3455, 0.6744], ["O", 0.3323, 0.6595, 0.6508], ["O", 0.9644, 0.5639, 0.8806], ["Si", 0.834, 0.3576, 0.685], ["O", 0.1281, 0.8429, 0.3072], ["Si", 0.9729, 0.4083, 0.285], ["O", 0.2422, 0.0393, 0.2373], ["O", 0.7467, 0.1371, 0.7954], ["Si", 0.6553, 0.174, 0.8344], ["O", 0.5672, 0.4998, 0.469], ["Si", 0.7449, 0.1727, 0.5283], ["O", 0.5962, 0.9945, 0.3022], ["O", 0.8496, 0.6853, 0.2919], ["O", 0.5239, 0.9545, 0.6443], ["Nb", 0.0052, 0.7678, 0.6595], ["O", 0.3866, 0.0901, 0.7133], ["O", 0.0537, 0.8278, 0.8507], ["O", 0.8802, 0.4074, 0.628], ["Nb", 0.7041, 0.4299, 0.4934], ["O", 0.0216, 0.1298, 0.3344], ["O", 0.3675, 0.4882, 0.5939], ["O", 0.5382, 0.4599, 0.2728], ["O", 0.6358, 0.2072, 0.229], ["O", 0.0155, 0.0985, 0.6934], ["Si", 0.9206, 0.6703, 0.8567], ["O", 0.1007, 0.2706, 0.7703], ["Nb", 0.2216, 0.3669, 0.5521], ["O", 0.3082, 0.9185, 0.8079], ["Si", 0.807, 0.5957, 0.7465], ["O", 0.8205, 0.2996, 0.311], ["Si", 0.9339, 0.4037, 0.8693], ["O", 0.0521, 0.6697, 0.6128], ["Si", 0.1133, 0.1062, 0.6486], ["O", 0.1275, 0.6474, 0.5222], ["O", 0.5278, 0.2718, 0.516], ["O", 0.6869, 0.2076, 0.6859], ["O", 0.9633, 0.6812, 0.3763], ["O", 0.7575, 0.899, 0.3428], ["O", 0.3432, 0.2469, 0.449], ["O", 0.2773, 0.2083, 0.6541], ["O", 0.1801, 0.5346, 0.7462], ["O", 0.2808, 0.4351, 0.9017], ["O", 0.866, 0.0853, 0.412], ["O", 0.4052, 0.3269, 0.76], ["O", 0.546, 0.2027, 0.8024], ["O", 0.9074, 0.7461, 0.7194], ["Nb", 0.2461, 0.8199, 0.4957], ["O", 0.2823, 0.441, 0.4901], ["Si", 0.4494, 0.3503, 0.3163], ["O", 0.0071, 0.5651, 0.298], ["Si", 0.6042, 0.8564, 0.3168], ["Si", 0.3622, 0.1835, 0.503], ["Si", 0.9069, 0.0076, 0.3692], ["O", 0.0031, 0.3489, 0.9067], ["O", 0.4232, 0.5084, 0.6913], ["O", 0.9482, 0.3318, 0.7137], ["Nb", 0.3775, 0.4206, 0.4281], ["O", 0.6936, 0.9762, 0.7179], ["Si", 0.7429, 0.9954, 0.7758], ["O", 0.7093, 0.8941, 0.4778], ["Si", 0.2191, 0.9354, 0.8545], ["Nb", 0.4534, 0.8567, 0.8256], ["O", 0.8232, 0.7185, 0.4498], ["Si", 0.8856, 0.0757, 0.5918], ["Si", 0.1515, 0.2902, 0.3332], ["O", 0.6036, 0.7664, 0.2694], ["O", 0.3681, 0.7116, 0.8625], ["O", 0.4164, 0.8085, 0.7511], ["O", 0.8096, 0.6896, 0.8907], ["Si", 0.6729, 0.0567, 0.6724], ["O", 0.8298, 0.4838, 0.7143], ["Si", 0.0468, 0.3813, 0.763], ["O", 0.4228, 0.108, 0.6136], ["O", 0.0982, 0.3859, 0.3069], ["O", 0.4802, 0.4338, 0.3692], ["O", 0.2654, 0.2181, 0.5396], ["Nb", 0.9708, 0.5143, 0.5686], ["O", 0.8028, 0.1018, 0.6343], ["O", 0.5001, 0.2348, 0.3187], ["Si", 0.4696, 0.9973, 0.5939], ["H", 0.2277, 0.0358, 0.2019], ["H", 0.237, 0.1194, 0.2491], ["H", 0.8804, 0.3502, 0.2085], ["H", 0.1576, 0.9007, 0.2771], ["H", 0.7173, 0.6094, 0.894], ["H", 0.1778, 0.3945, 0.9014], ["H", 0.3157, 0.5279, 0.8879], ["H", 0.3705, 0.9723, 0.9136]]}, "structure_after_r2scan": {"lattice_angstrom": [[11.0, 0.0, 0.0], [-5.5, 9.526, 0.0], [0.0, 0.0, 26.961]], "sites_fractional": [["Mo", 0.196, 0.6596, 0.0535], ["S", 0.8628, 0.3265, 0.9951], ["S", 0.862, 0.327, 0.1106], ["Mo", 0.3629, 0.993, 0.0533], ["S", 0.0304, 0.6612, 0.9953], ["S", 0.0284, 0.6592, 0.1112], ["Mo", 0.196, 0.1615, 0.0536], ["S", 0.8637, 0.8279, 0.995], ["S", 0.8629, 0.8281, 0.1103], ["Mo", 0.3625, 0.4936, 0.0531], ["S", 0.0304, 0.1617, 0.9949], ["S", 0.0291, 0.1609, 0.1113], ["Mo", 0.5307, 0.8267, 0.0536], ["S", 0.1959, 0.4937, 0.9951], ["S", 0.1959, 0.4931, 0.1112], ["Mo", 0.5284, 0.3257, 0.0525], ["S", 0.1953, 0.9951, 0.9963], ["S", 0.1963, 0.9936, 0.1111], ["Mo", 0.6963, 0.6601, 0.0528], ["S", 0.3615, 0.3268, 0.9951], ["S", 0.3637, 0.3276, 0.1112], ["Mo", 0.8637, 0.9948, 0.0528], ["S", 0.5291, 0.6601, 0.995], ["S", 0.5301, 0.6594, 0.111], ["Mo", 0.6955, 0.16, 0.0529], ["S", 0.3646, 0.8254, 0.9963], ["S", 0.3632, 0.8265, 0.1114], ["Mo", 0.8627, 0.4933, 0.0526], ["S", 0.5284, 0.1587, 0.9946], ["S", 0.529, 0.1601, 0.1107], ["Mo", 0.0292, 0.8268, 0.0533], ["S", 0.6955, 0.4928, 0.9945], ["S", 0.6953, 0.4917, 0.1098], ["Mo", 0.0296, 0.3273, 0.053], ["S", 0.6961, 0.9934, 0.9951], ["S", 0.6973, 0.9945, 0.1111], ["O", 0.8056, 0.3453, 0.5298], ["Nb", 0.2609, 0.6976, 0.7133], ["Si", 0.9716, 0.7965, 0.4194], ["O", 0.1388, 0.7653, 0.701], ["Si", 0.4537, 0.7841, 0.4069], ["Si", 0.72, 0.7455, 0.5988], ["Si", 0.7153, 0.0236, 0.4428], ["Si", 0.0318, 0.1032, 0.754], ["Nb", 0.658, 0.706, 0.477], ["Si", 0.4945, 0.4285, 0.7197], ["O", 0.0761, 0.9435, 0.6357], ["O", 0.357, 0.8764, 0.5582], ["O", 0.9739, 0.9329, 0.3955], ["O", 0.4593, 0.7565, 0.3479], ["O", 0.6147, 0.8563, 0.8071], ["O", 0.7221, 0.6582, 0.197], ["O", 0.6389, 0.5411, 0.7455], ["O", 0.7561, 0.4168, 0.4353], ["Si", 0.4262, 0.593, 0.6444], ["O", 0.0485, 0.1575, 0.6014], ["O", 0.8117, 0.6864, 0.6231], ["O", 0.5433, 0.0214, 0.8663], ["O", 0.2628, 0.0921, 0.8482], ["O", 0.6078, 0.0974, 0.5638], ["Nb", 0.3453, 0.1365, 0.7832], ["O", 0.3268, 0.7791, 0.4395], ["O", 0.964, 0.4026, 0.8087], ["O", 0.0925, 0.8267, 0.4589], ["O", 0.5838, 0.7149, 0.6308], ["O", 0.4883, 0.6678, 0.4336], ["O", 0.2751, 0.2928, 0.305], ["O", 0.8594, 0.1379, 0.5402], ["O", 0.8687, 0.6044, 0.7981], ["O", 0.2647, 0.8908, 0.906], ["Nb", 0.626, 0.1888, 0.2908], ["Nb", 0.6789, 0.6505, 0.2575], ["Si", 0.9853, 0.7025, 0.317], ["O", 0.6543, 0.6728, 0.5446], ["O", 0.7499, 0.2991, 0.8684], ["O", 0.8211, 0.9095, 0.5863], ["O", 0.3198, 0.0304, 0.4952], ["O", 0.1472, 0.0586, 0.762], ["O", 0.6948, 0.1372, 0.472], ["O", 0.8822, 0.0028, 0.7798], ["Si", 0.3983, 0.1782, 0.6661], ["O", 0.578, 0.9459, 0.4088], ["O", 0.2097, 0.3623, 0.3892], ["O", 0.9706, 0.3847, 0.2279], ["O", 0.8592, 0.5809, 0.5324], ["O", 0.0807, 0.4124, 0.5603], ["O", 0.5214, 0.3413, 0.6757], ["O", 0.323, 0.656, 0.653], ["O", 0.9548, 0.5543, 0.8809], ["Si", 0.832, 0.3615, 0.6818], ["O", 0.121, 0.8516, 0.3069], ["Si", 0.9679, 0.4154, 0.2859], ["O", 0.2416, 0.0428, 0.2353], ["O", 0.7318, 0.1297, 0.7958], ["Si", 0.6437, 0.1673, 0.8361], ["O", 0.5664, 0.5046, 0.4653], ["Si", 0.7394, 0.1788, 0.5288], ["O", 0.5941, 0.0015, 0.3011], ["O", 0.8404, 0.6887, 0.295], ["O", 0.5185, 0.957, 0.644], ["Nb", 0.9897, 0.7608, 0.66], ["O", 0.3745, 0.0838, 0.7145], ["O", 0.0426, 0.8196, 0.8525], ["O", 0.8744, 0.4004, 0.624], ["Nb", 0.7048, 0.4404, 0.4922], ["O", 0.0169, 0.1357, 0.3353], ["O", 0.3617, 0.4833, 0.5973], ["O", 0.5318, 0.4635, 0.271], ["O", 0.6352, 0.2203, 0.2289], ["O", 0.0021, 0.0894, 0.6935], ["Si", 0.9126, 0.6596, 0.8554], ["O", 0.0879, 0.2656, 0.7686], ["Nb", 0.2221, 0.3688, 0.5525], ["O", 0.2947, 0.9119, 0.8075], ["Si", 0.8036, 0.595, 0.7453], ["O", 0.8145, 0.3077, 0.3115], ["Si", 0.9257, 0.3945, 0.8691], ["O", 0.0432, 0.6645, 0.6131], ["Si", 0.1016, 0.0995, 0.6491], ["O", 0.1288, 0.6542, 0.5216], ["O", 0.5278, 0.2841, 0.5164], ["O", 0.6842, 0.2119, 0.6854], ["O", 0.9666, 0.6918, 0.3774], ["O", 0.7528, 0.9058, 0.3436], ["O", 0.3431, 0.2528, 0.4479], ["O", 0.2649, 0.204, 0.6556], ["O", 0.1766, 0.5337, 0.7492], ["O", 0.2731, 0.4112, 0.8923], ["O", 0.8608, 0.0924, 0.413], ["O", 0.3915, 0.3192, 0.7609], ["O", 0.534, 0.1973, 0.8044], ["O", 0.8886, 0.7485, 0.718], ["Nb", 0.246, 0.827, 0.4945], ["O", 0.2909, 0.4488, 0.492], ["Si", 0.4431, 0.3548, 0.3146], ["O", 0.0014, 0.5726, 0.2979], ["Si", 0.6023, 0.8635, 0.315], ["Si", 0.3631, 0.191, 0.502], ["Si", 0.9015, 0.0142, 0.3701], ["O", 0.0017, 0.3387, 0.9022], ["O", 0.4243, 0.5127, 0.6942], ["O", 0.9471, 0.3406, 0.7116], ["Nb", 0.3764, 0.4266, 0.427], ["O", 0.6839, 0.9756, 0.7179], ["Si", 0.7297, 0.9892, 0.7763], ["O", 0.7055, 0.8972, 0.4779], ["Si", 0.2081, 0.9251, 0.8559], ["Nb", 0.4415, 0.8509, 0.8265], ["O", 0.8205, 0.7222, 0.4506], ["Si", 0.8773, 0.0744, 0.5915], ["Si", 0.1462, 0.2963, 0.3338], ["O", 0.6054, 0.775, 0.2679], ["O", 0.3534, 0.7012, 0.8604], ["O", 0.4069, 0.8111, 0.7502], ["O", 0.7867, 0.6688, 0.8824], ["Si", 0.6668, 0.0585, 0.6727], ["O", 0.8322, 0.4984, 0.7055], ["Si", 0.0385, 0.3798, 0.7629], ["O", 0.4097, 0.1056, 0.6149], ["O", 0.0911, 0.393, 0.31], ["O", 0.4758, 0.4398, 0.3678], ["O", 0.2592, 0.2166, 0.5385], ["Nb", 0.9706, 0.5172, 0.5667], ["O", 0.7964, 0.0999, 0.6349], ["O", 0.4929, 0.2391, 0.3185], ["Si", 0.4648, 0.0027, 0.5943], ["H", 0.2354, 0.0289, 0.1996], ["H", 0.222, 0.1179, 0.2408], ["H", 0.898, 0.3694, 0.2045], ["H", 0.1547, 0.9068, 0.2763], ["H", 0.7203, 0.5888, 0.9015], ["H", 0.1723, 0.3803, 0.8961], ["H", 0.3158, 0.5106, 0.8874], ["H", 0.3591, 0.9581, 0.9161]]}, "definitions": "The barrier for holes is the channel's valence edge less the insulator's, and that for electrons is the insulator's conduction edge less the channel's. By our own rule, the glass's valence edge passes over one filled level for every 20 anions, which in oxides usually puts it 0.2 to 0.7 eV under the highest, and with nitrogen can put it further. Its conduction edge passes over up to as many empty levels that are spread over fewer than ten atoms.", "run_times": ["r²SCAN and HSE06 on the channel in our DFT code, 2 runs (3 to 12 atoms): 8 to 30 s each on 16 vCPUs (AMD EPYC, Intel Xeon).", "melt, quench and vibrations of the glass with PET-MAD, 6 runs (107 atoms): 1,964 to 2,079 s each on 4 vCPUs (AMD EPYC).", "r²SCAN relaxation of the glass in our DFT code, 6 runs (107 atoms): 195 to 845 s each on 16 vCPUs (AMD EPYC).", "levels of the glass in our DFT code, once with HSE06 and twice with dielectric-dependent PBE0, 6 runs (107 atoms): 280 to 565 s each on 16 vCPUs (AMD EPYC, Intel Xeon).", "melt and quench of the film with PET-MAD, 16 runs (138 atoms): 1,981 to 4,602 s each on 4 vCPUs (AMD EPYC).", "relaxation of the sheet on the film with PET-MAD and D3, 16 runs (174 atoms): 492 to 724 s each on 4 vCPUs (AMD EPYC).", "r²SCAN+rVV10 relaxation of the stack in our DFT code, 16 runs (174 atoms): 58 to 160 s each on 16 vCPUs (AMD EPYC)."]}